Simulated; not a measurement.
{"formula": "YAg3P2S8", "space_group": "C2/c", "property": "surface energy and band edges", "of": {"face": "(0 0 1)", "termination": "P, with 2 S at 0.37 Å and S at 1.17 Å beneath it as cut"}, "method": {"name": "r²SCAN on a slab, with HSE06 for the band edges that are marked so", "program": "dft", "known_error": "In our tests on ten faces, ionisation energies were on average 0.4 eV off in HSE06 and 0.8 in r²SCAN, and up to 1.1 and 1.7 too low (MgO), and seven faces' affinities 0.3 and 0.4 eV off on average, and up to 0.9 and 1.2; the surface energy is untested."}, "notes": ["The band edges are the crystal's own, and leave out the face's states in the gap.", "The cut isn't flat, but goes round some atoms.", "The cut breaks 5.1 Ag–S (2.59 to 2.66 Å), 2.5 P–S (2.04 Å) and 2.5 Y–S (3.10 Å) bonds per nm², for the two new faces together.", "The slab is bare and stoichiometric. A learned potential (PET-OMat) chose its cut and starting positions, from which r²SCAN relaxed it, with its middle held. A reconstruction may have been missed.", "The remaining notes are on the crystal's structure and ground state.", "r²SCAN puts Cu's and Ag's filled d levels too high, so such a compound's gap is typically 0.6 to 1.1 eV too narrow, and can close."], "caution": "Some of these results are doubtful; see the notes after them.", "structure": {"cell": {"a": 17.012, "b": 9.281, "c": 9.454, "beta": 123.32}, "sites": [["Ag", "4e", 0, 0.0681, 0.25], ["Ag", "8f", 0.151, 0.1138, 0.7749], ["Y", "4e", 0, 0.4672, 0.25], ["P", "8f", 0.098, 0.2575, 0.0679], ["S", "8f", 0.0419, 0.3224, 0.5803], ["S", "8f", 0.1251, 0.0527, 0.0235], ["S", "8f", 0.1346, 0.2636, 0.3123], ["S", "8f", 0.1684, 0.4057, 0.0195]], "relaxed_in": "r²SCAN", "starting_structure": "a calculated one from the Materials Project", "slab": {"atoms": 84, "thickness_A": 23.7, "surface_cell": {"a": 9.28, "b": 9.69, "gamma": 61.4}}}, "values": {"surface_energy_J_per_m2": 0.44, "ionisation_energy_eV": 5.6, "electron_affinity_eV": 3.32, "ionisation_energy_hse06_eV": 6.0, "electron_affinity_hse06_eV": 3.0, "gap_at_face_eV": 1.54, "empty_surface_states_below_conduction_bottom_eV": 0.74, "tensile_surface_stress_averaged_over_directions_N_per_m": 0.1, "outer_atoms_move_out_from_slab_middle_A": {"P": -0.7}}, "ground_state": {"method": "r²SCAN", "program": "dft", "energy_above_hull_meV_per_atom": 0, "magnetic_order": "none"}, "notes_on_the_results": {"notes": ["Relaxing moves Ag atoms by up to 2.0 Å, so the values are of a face that has rearranged, and may no longer end as it was cut.", "Another cut of this face gives 0.35 J/m²."]}, "run_times": {"this_property": ["The learned potential PET-OMat, first guess at the structure, which DFT may not use (28 atoms): 9 s on 4 vCPUs (AMD EPYC).", "The learned potential PET-OMat, screening and relaxations of candidate slabs, 4 runs: from 2.8 min (at most 128 atoms, 1 face) to 13 min (at most 128 atoms, 16 faces) on 16 vCPUs (AMD EPYC), summing to 24 min.", "r²SCAN relaxation in a fixed cell, 8 runs (4 k-points, cell with vacuum): from 22 s (56 atoms, 7 steps) to 68 s (84 atoms, 9 steps) on 16 vCPUs (AMD EPYC), summing to 5.8 min.", "r²SCAN single point, 15 runs: from 10 s (28 atoms, 36 k-points) to 49 s (84 atoms, 9 k-points, cell with vacuum) on 16 vCPUs, summing to 6.1 min.", "r²SCAN single point with band energies, 4 runs (84 atoms, 9 k-points, cell with vacuum): from 76 s to 98 s (both of those: bands at 14 k-points) on 16 vCPUs (AMD EPYC), summing to 5.8 min.", "r²SCAN single point with band energies (28 atoms, 16 k-points, bands at 1 k-point): 20 s on 4 vCPUs (AMD EPYC).", "HSE06 single point with band energies (28 atoms, 16 k-points, bands at 3 k-points): 27 s on 32 vCPUs (AMD EPYC).", "HSE06 single point, 4 runs (56 atoms, 4 k-points, cell with vacuum): 99 s to 2.1 min each on 16 vCPUs (AMD EPYC), summing to 7.6 min.", "Together these used 13 vCPU-hours.", "These runs were for 4 cuts of its faces together."]}}